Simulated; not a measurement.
{"formula": "Ba3Ge2Bi3", "space_group": "C2/m", "property": "relaxed structure and formation energy", "method": {"name": "r²SCAN+rVV10", "program": "dft"}, "notes": ["A learned potential took the relaxation's first steps, and DFT finished it. No distortion of lower symmetry was looked for, except any that an order of spins or orbitals brings, so the crystal may be unstable against one.", "The values with spin–orbit coupling rest on a further run, with no atom moved. All the others leave it out.", "The hull is built from a list of measured and predicted phases of these elements, in the same method. Most of those were relaxed by a learned potential and then loosely by DFT, which in a few left the potential's cell as it was.", "Without spin–orbit coupling, which lowers free atoms of Tl, Pb, Bi and Po, the cohesive energy is too high.", "The states at the Fermi level are averaged over about 0.1 eV.", "A label such as Ba1 counts that element's sites, in the structure's order.", "The formation energy is relative to bcc Ba, diamond Ge and rhombohedral Bi.", "Our list of phases has no other structure of this formula, so none was compared."], "structure": {"cell": {"a": 22.865, "b": 4.973, "c": 4.945, "beta": 92.28}, "sites": [["Ba", "2a", 0, 0, 0], ["Ba", "4i", 0.1638, 0, 0.4995], ["Ge", "4i", 0.2698, 0, 0.0225], ["Bi", "2d", 0, 0.5, 0.5], ["Bi", "4i", 0.3899, 0, 0.0055]], "relaxed_in": "r²SCAN+rVV10", "before_relaxation": {"source": "a calculated one from the Alexandria database", "space_group": "C2/m", "cell": {"a": 23.252, "b": 5.044, "c": 4.985, "beta": 91.1}, "sites": [["Ba", "2a", 0, 0, 0], ["Ba", "4i", 0.1644, 0, 0.5007], ["Ge", "4i", 0.27, 0, 0.0126], ["Bi", "2d", 0, 0.5, 0.5], ["Bi", "4i", 0.3908, 0, 0.0021]]}}, "values": {"formation_energy_eV_per_atom": -0.764, "energy_above_hull_meV_per_atom": 73, "cohesive_energy_eV_per_atom": 3.57, "band_gap_eV": 0.0, "states_at_fermi_level_per_eV_per_atom": 0.4, "unenhanced_sommerfeld_coefficient_mJ_per_K2_per_mol_of_atoms": 0.95, "density_g_per_cm3": 7.0, "volume_Å3_per_atom": 35.11, "magnetic_order": "none", "formation_energy_with_spin_orbit_eV_per_atom": -0.771, "band_gap_with_spin_orbit_eV": 0.0, "states_at_fermi_level_with_spin_orbit_per_eV_per_atom": 0.37, "dimensions_of_bonding": 3, "is_polar": false, "nearest_neighbours_Å": {"Ge–Ge": 2.65, "Ge–Bi": 2.75, "Bi–Bi": 3.44, "Ba–Ge": 3.45, "Ba–Bi": 3.51}, "neighbours": {"Ba1": "8 Bi (4 at 3.51 and 4 at 3.54 Å) and 2 Ba at 4.40 Å", "Ba2": "6 Ge at 3.45 to 3.93 Å, 4 Bi (2 at 3.70 and 2 at 3.73 Å) and 1 Ba at 4.40 Å", "Ge": "2 Ge at 2.65 Å, 1 Bi at 2.75 Å and 6 Ba at 3.45 to 3.93 Å", "Bi1": "4 Bi (2 at 3.44 and 2 at 3.62 Å) and 4 Ba at 3.51 Å", "Bi2": "1 Ge at 2.75 Å, 2 Bi at 3.44 and 3.62 Å and 6 Ba (2 at 3.54, 2 at 3.70 and 2 at 3.73 Å)"}, "lowest_mixture_of_other_formulas": [{"formula": "Ba2Bi3", "space_group": "Immm", "share_of_atoms": 0.625, "formation_energy_eV_per_atom": -0.952, "structure_is_from": "the Materials Project"}, {"formula": "BaGe2", "space_group": "Pnma", "share_of_atoms": 0.375, "formation_energy_eV_per_atom": -0.644, "structure_is_from": "the Materials Project"}], "energy_above_that_mixture_meV_per_atom": 73}, "notes_on_the_results": {"notes": ["No lower state came from starting with parallel or opposed spins."], "on_the_method": {"known_error": "On compounds with a large volume per atom in our tests, it missed measured formation enthalpies by 0.06 eV per atom and volumes by 1.7% on average. Its competing phases and elements may have used any of our builds. Put on one zero, their energies agreed within 0.13 meV per atom in nine of ten, but about one magnetic run in fifty ended in another state."}}, "run_times": {"relaxation_and_ground_state": ["The learned potential PET-MAD, first guess at the structure, which DFT may not use (8 atoms): 15 s on 4 vCPUs (AMD EPYC).", "r²SCAN+rVV10 single point, 4 runs (8 atoms): from 13 s (144 k-points, light settings) to 17 s (30 k-points, spin-polarised) on 4 vCPUs (AMD EPYC), summing to 59 s.", "r²SCAN+rVV10 single point, 6 runs (spin-polarised, light settings): from 8 s (8 atoms, 128 k-points) to 22 s (16 atoms, 72 k-points) on 16 vCPUs (AMD EPYC), summing to 79 s.", "r²SCAN+rVV10 relaxation, 2 runs (8 atoms, 9 steps): 20 s (128 k-points) and 38 s (360 k-points) on 16 vCPUs (AMD EPYC).", "r²SCAN+rVV10 single point with band energies (8 atoms, 160 k-points, bands at 222 k-points): 15 s on 16 vCPUs (AMD EPYC).", "r²SCAN+rVV10 single point with density of states (8 atoms, 72 k-points, 576-point k-mesh for the density of states): 14 s on 16 vCPUs (AMD EPYC).", "r²SCAN+rVV10+SOC single point with density of states (8 atoms, 72 k-points, 576-point k-mesh for the density of states): 41 s on 16 vCPUs (AMD EPYC).", "Together these used 60 vCPU-minutes."]}}